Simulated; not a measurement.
{"material": "perovskite SrTiO₃ with 6 La for Sr and 6 Al for Ti in 8 formula units, with its cations in a quasi-random order, stress-free", "wanted": "its permittivity, soft modes and gap, as a capacitor's dielectric", "series": ["perovskite SrTiO₃ with n times 1 La for Sr and 1 Al for Ti, with its cations in a quasi-random order, stress-free: the share changes", "perovskite SrTiO₃ with 6 M for Sr and 6 Al for Ti in 8 formula units, with its cations in a quasi-random order, stress-free: M changes", "perovskite ATiO₃ with 6 La for A and 6 Al for Ti in 8 formula units, with its cations in a quasi-random order, stress-free: A changes"], "method": "Plane-wave PAW DFT in VASP 6.6.1 (a patched build, r10), at 0 K and without spin, in a neutral periodic cell, Sr₂La₆Ti₂Al₆O₂₄. It has a cutoff of 600 eV, mostly the GW potentials, a correction for Pulay stress, and 8 k-points, moved a quarter of a step off Γ. Its cations' order is the one in that cell whose pair correlations are nearest to a random alloy's. The learned potential PET-MAD searched for distortions from 34 shaken starts, and PBEsol relaxed its lowest 3 minima and went on from the lowest. As the cell repeats, its remaining Sr and Ti atoms form endless rows of sites under 4 Å apart. Each functional relaxed the atoms and the lattice itself, and went on downhill wherever a vibration at Γ was unstable, alone or with a strain, whose stiffness was taken from the learned potential. So only distortions with this cell's period were tried. Force constants are by central differences: along all 117 directions in PBEsol, and along the soft and polar ones (11 in r²SCAN+rVV10 and 11 in the LDA) in the others, with PBEsol's between the rest. Optical permittivities and Born charges are by perturbation theory, which VASP doesn't have for meta-GGAs. So each permittivity that is labelled r²SCAN+rVV10 has that functional's structure and forces, but PBEsol's optical part and Born charges on that structure. For fields of 1 MV/cm, the atoms are relaxed at fixed strain under the field's forces on their zero-field Born charges, with the symmetry that the field leaves. Gaps are on a finer mesh through Γ. A hybrid's is for the r²SCAN+rVV10 structure, as PBEsol's gap there plus the hybrid's change from it on a coarse mesh. The dielectric-dependent hybrid is PBE0 with its share of exact exchange set to 1 over PBEsol's mean optical permittivity there.", "definitions": "Permittivities are relative and at fixed strain, for one domain with classical ions at 0 K, and have no part from moving walls, hopping defects or carriers. a, b and c are the conventional axes of the ideal perovskite structure, as this cell deforms them. Where it shears them, values along a, b and c are along the three perpendicular directions that lie nearest to them. A mean is a third of the trace. A numerical range is for every force constant being 0.1 eV/Å² stiffer or softer, and a permittivity is given as over a value where a direction that carries a dipole is too flat to resolve. The permittivity between two fields is the change in electric displacement over the change in field, each applied to the relaxed cell. An axis's soft mode is the lowest transverse vibration that gives at least a tenth of the ions' permittivity along it, or else the one that gives most. Where several give about a tenth, a slight change in the forces can change which that is. A negative frequency is an imaginary one. A polar distortion is one that allows a polarisation which the ions on their ideal sites wouldn't, and may be only a dopant's off-centring. Shifts are from the nearest ideal sites, less the anions' mean shift. Their polarisation has no part from the electrons, and includes that of the atoms that move around a dopant or vacancy, which isn't ferroelectricity. Space groups hold within 0.012 Å, and coordinations are Hoppe's effective ones. A cell's framework is the bonds of the cations on Ti's sites, up to 1.3 times each one's mean length. The cell counts as its phase while it keeps most of the ideal framework's bonds, gains few others, and keeps roughly its shape, so it may be tilted, distorted, or rebuilt around a dopant.", "known_errors": ["Against measurements, where the first method is judged by marks that were set beforehand. In these checks alone, a cell with any polar distortion counts as having a 1/ε of 0, since none of the measured crystals is ferroelectric.", "1/ε of zirconates, hafnates, scandates and like perovskites at room temperature, in r²SCAN+rVV10, PBEsol and the LDA: 22 values are off by a mean 10%, 13% and 11%, or with signs −2.5%, −8% and −2.3% (mark 20%). That passes.", "1/ε between undoped oxides or their axes, in r²SCAN+rVV10, PBEsol and the LDA: 20 changes are off by 23%, 24% and 26% of their mean size (mark 50%); the sign is right in 20, 20 and 20 of 20 (mark 80%). That passes. Scored again afterwards, with each polar cell's own permittivity: 20 changes are off by 24%, 26% and 26% of their mean size; the sign is right in 20, 19 and 20 of 20.", "1/ε with doping or alloying, in rutile, perovskites and MgO, where Al in rutile has only a sign, in r²SCAN+rVV10, PBEsol and the LDA: 7 changes are off by 132%, 122% and 136% of their mean size (mark 50%); the sign is right in 8, 5 and 7 of 10 (mark 80%). That misses. Scored again afterwards, with each polar cell's own permittivity: 7 changes are off by 62%, 72% and 63% of their mean size; the sign is right in 8, 6 and 7 of 10.", "The permittivity in a field has no check against measurements for such oxides.", "Undoped oxides' soft modes at room temperature, in r²SCAN+rVV10, PBEsol and the LDA: 11 values are off by a mean 17%, 27% and 15%, or with signs −14%, −27% and −9% (mark 15%). That misses.", "Undoped oxides' lattice constants at room temperature, in r²SCAN+rVV10, PBEsol and the LDA: 12 values are off by a mean 0.2%, 0.3% and 1.2%, or with signs −0.2%, −0.3% and −1.2% (mark 0.5%). That passes.", "Undoped oxides' optical permittivity, which for the first method is PBEsol's on its structure, in r²SCAN+rVV10, PBEsol and the LDA: 7 values are off by a mean 15%, 16% and 15%, or with signs 15%, 16% and 15% (mark 10%). That misses.", "Undoped oxides' gaps, mostly optical ones, in HSE06, the dielectric-dependent hybrid, r²SCAN+rVV10, PBEsol and the LDA: 18 values are off by a mean 8%, 6%, 29%, 42% and 40%, or with signs −2.6%, 3.0%, −29%, −42% and −40% (mark 10%); 11 changes are off by 38%, 20%, 38%, 48% and 43% of their mean size (mark 50%); the sign is right in 10, 11, 10, 9 and 10 of 11 (mark 80%). That passes.", "Undoped SrTiO₃ is slightly ferroelectric here in r²SCAN+rVV10 and PBEsol, but not in the LDA, so a change that undoes this can raise its permittivity. The real crystal isn't polar even when cold, because of its ions' quantum motion, which is left out here.", "A ferroelectric cell's permittivity is that of one frozen domain. So a dopant or strain that makes it more polar can lower it here, and yet raise it at room temperature, by bringing the Curie point nearer. No such permittivity has a check against measurements.", "A finer k-mesh moved a soft mode's force constant by up to 0.1 eV/Å² in rutile, anatase and SrTiO₃, which is about 3% of a permittivity of 100, and 30% of one of 1,000. Equivalent axes can differ by as much. Four cases were repeated whole on finer meshes, which moved their gaps by under 1%.", "In the first 63 repeats in Quantum ESPRESSO, with other potentials, PBEsol's 1/ε differed by a median 3%. Soft crystals differed more: KTaO₃'s permittivity was about 330 here and 2,500 there, and BaO's 109 and 75.", "A doped cell is one arrangement, and not an average over them. So the arrangement, and the cell's shape, can decide the sign of a change, and of a trend with the share.", "The learned potential slightly favours polar forms. Of the first 135 cells that were searched again from another seed, two ended lower, by 1 and 4 meV per formula unit. "], "static_permittivity_along_a_b_c": {"r²SCAN+rVV10": [28.5, 34.4, 28.5], "PBEsol": [30.0, 37.1, 30.0], "LDA": [27.8, 33.4, 27.8]}, "mean_static_permittivity": {"r²SCAN+rVV10": 30.4, "PBEsol": 32.4, "LDA": 29.6}, "principal_static_permittivities": {"r²SCAN+rVV10": [28.2, 28.7, 34.4], "PBEsol": [29.1, 31.0, 37.1], "LDA": [27.1, 28.5, 33.4]}, "optical_permittivity_along_a_b_c": {"PBEsol on the r²SCAN+rVV10 structure": [5.01, 5.05, 5.01], "PBEsol": [5.0, 5.02, 5.0], "LDA": [4.98, 5.01, 4.98]}, "along b (the most polarisable axis in PBEsol)": {"static_permittivity's_numerical_range": {"r²SCAN+rVV10": [33.9, 35.0], "PBEsol": [36.4, 37.9], "LDA": [32.8, 33.9]}, "permittivity_between_fields_of_±1_MV_per_cm": {"r²SCAN+rVV10": 34.4, "PBEsol": 37.0, "LDA": 33.3}, "polarisation_gained_in_each_field_uC_per_cm2": {"r²SCAN+rVV10": [2.96, 2.96], "PBEsol": [3.19, 3.19], "LDA": [2.86, 2.86]}, "energy_stored_in_each_field_J_per_cm3": {"r²SCAN+rVV10": [1.48, 1.48], "PBEsol": [1.59, 1.59], "LDA": [1.43, 1.43]}}, "soft_mode_along_a_b_c_per_cm": {"r²SCAN+rVV10": [171, 167, 171], "PBEsol": [161, 160, 161], "LDA": [169, 168, 169]}, "its_share_of_the_ions'_permittivity": {"r²SCAN+rVV10": [0.27, 0.52, 0.27], "PBEsol": [0.28, 0.53, 0.28], "LDA": [0.26, 0.5, 0.26]}, "the_cell's_lowest_and_highest_optical_vibration_per_cm": {"PBEsol": [56, 797]}, "gap_eV": {"r²SCAN+rVV10": 3.09, "PBEsol": 2.78, "LDA": 2.79, "HSE06": 4.3, "dielectric-dependent hybrid": 4.58}, "dielectric-dependent_hybrid's_share_of_exact_exchange": 0.199, "space_group": {"r²SCAN+rVV10": "Ama2, barely polar", "PBEsol": "Ama2, barely polar", "LDA": "Ama2, barely polar"}, "a_b_c_A": {"r²SCAN+rVV10": [3.814, 3.808, 3.814], "PBEsol": [3.812, 3.8, 3.812], "LDA": [3.781, 3.769, 3.781]}, "angles_deg": {"r²SCAN+rVV10": [90.0, 89.7, 90.0], "PBEsol": [90.0, 89.7, 90.0], "LDA": [90.0, 89.7, 90.0]}, "volume_per_formula_unit_A3": {"r²SCAN+rVV10": 55.38, "PBEsol": 55.22, "LDA": 53.87}, "mean_polar_shift_of_Ti_along_a_b_c_A": {"r²SCAN+rVV10": [0.03, 0.0, -0.03], "PBEsol": [0.028, 0.0, -0.028], "LDA": [0.029, 0.0, -0.029]}, "polarisation_of_the_ions'_shifts_by_formal_charges_uC_per_cm2": {"r²SCAN+rVV10": 0.2, "PBEsol": 0.3, "LDA": 0.4}, "mean_angle_at_the_anions_that_join_octahedra_deg": {"r²SCAN+rVV10": 170.1, "PBEsol": 168.2, "LDA": 168.7}, "what_explains_them_in_r²SCAN+rVV10": {"by_element": {"Sr": {"mean_bond_A": 2.705, "shortest_bond_A": 2.57, "coordination": 11.3, "largest_shift_A": 0.07, "mean_PBEsol_born_charge_along_a_b_c_e": [2.83, 2.56, 2.83]}, "La": {"mean_bond_A": 2.644, "shortest_bond_A": 2.493, "coordination": 11.1, "largest_shift_A": 0.11, "mean_PBEsol_born_charge_along_a_b_c_e": [4.34, 4.36, 4.34]}, "Al": {"mean_bond_A": 1.908, "shortest_bond_A": 1.894, "coordination": 6.0, "largest_shift_A": 0.02, "mean_PBEsol_born_charge_along_a_b_c_e": [3.22, 2.95, 3.22]}, "Ti": {"mean_bond_A": 1.932, "shortest_bond_A": 1.908, "coordination": 6.0, "largest_shift_A": 0.04, "mean_PBEsol_born_charge_along_a_b_c_e": [5.3, 6.62, 5.3]}, "O": {"largest_shift_A": 0.31, "mean_PBEsol_born_charge_along_a_b_c_e": [-2.57, -2.59, -2.57]}}, "framework's_bonds": {"ideal": 48, "lost": 0, "new": 0}, "valence_edge": {"over_the_mean_potential_at_the_oxygen_cores_eV": 122.06, "elements'_shares": {"O": 0.96}}, "conduction_edge": {"over_the_mean_potential_at_the_oxygen_cores_eV": 125.15, "elements'_shares": {"Ti": 0.83, "O": 0.13}}}, "changes": {"from": "perovskite SrTiO₃, stress-free", "1000 over the mean static permittivity": {"r²SCAN+rVV10": 31.3, "PBEsol": 27.8, "LDA": 32.3, "methods_agree_on_the_sign": "yes"}, "the permittivity between fields of ±1 MV/cm along the most polarisable axis": {"r²SCAN+rVV10": -204.6, "PBEsol": -230.0, "LDA": -161.7, "methods_agree_on_the_sign": "yes"}, "the gap, in eV": {"r²SCAN+rVV10": 0.71, "PBEsol": 0.66, "LDA": 0.81, "HSE06": 0.81, "dielectric-dependent hybrid": 1.16, "methods_agree_on_the_sign": "yes"}}, "r²SCAN+rVV10_structure": {"cell_A": [[7.627, 0.0, 0.018], [0.0, 7.616, 0.0], [0.018, 0.0, 7.627]], "fractional_positions": {"Sr": "0.0061 0.0000 0.9936; 0.0064 0.5000 0.9939", "La": "0.0071 0.0000 0.5118; 0.0101 0.5000 0.5099; 0.4901 0.0000 0.9899; 0.4954 0.0000 0.5061; 0.4882 0.5000 0.9929; 0.4939 0.5000 0.5046", "Al": "0.2494 0.2504 0.2488; 0.2479 0.2500 0.7521; 0.2494 0.7496 0.2488; 0.2479 0.7500 0.7521; 0.7512 0.2496 0.7506; 0.7512 0.7504 0.7506", "Ti": "0.7539 0.2500 0.2461; 0.7539 0.7500 0.2461", "O": "0.2574 0.2419 0.0001; 0.0024 0.2242 0.2552; 0.2787 0.0000 0.2623; 0.2511 0.2584 0.5007; 0.9999 0.2581 0.7426; 0.2454 0.0000 0.7387; 0.2574 0.7581 0.0001; 0.0024 0.7758 0.2552; 0.2283 0.5000 0.2464; 0.2511 0.7416 0.5007; 0.9999 0.7419 0.7426; 0.2613 0.5000 0.7546; 0.7448 0.2758 0.9976; 0.4979 0.2778 0.2523; 0.7177 0.0000 0.2256; 0.7477 0.2222 0.5021; 0.4993 0.2416 0.7489; 0.7536 0.0000 0.7717; 0.7448 0.7242 0.9976; 0.4979 0.7222 0.2523; 0.7744 0.5000 0.2823; 0.7477 0.7778 0.5021; 0.4993 0.7584 0.7489; 0.7377 0.5000 0.7213"}}, "run_times": ["a search with the learned potential PET-MAD, 3 runs (20 to 40 atoms): 97 to 217 s each on 16 vCPUs (AMD EPYC).", "PBEsol relaxation in VASP, 4 runs (40 atoms): 338 to 427 s each on 32 vCPUs (AMD EPYC).", "PBEsol forces on displaced atoms in VASP, 4 runs (40 atoms): 1,141 to 2,227 s each on 32 vCPUs (AMD EPYC, Intel Xeon).", "r²SCAN+rVV10 relaxation in VASP (40 atoms): 1,417 s on 32 vCPUs (AMD EPYC).", "PBEsol permittivity and Born charges by perturbation theory in VASP, 2 runs (40 atoms): 1,243 to 1,579 s each on 32 vCPUs (AMD EPYC).", "r²SCAN+rVV10 forces on displaced atoms in VASP, 3 runs (40 atoms): 857 to 1,202 s each on 32 vCPUs (AMD EPYC, Intel Xeon).", "r²SCAN+rVV10 relaxation under constant forces in VASP (40 atoms): 1,325 s on 32 vCPUs (AMD EPYC).", "r²SCAN+rVV10 levels on a fine mesh in VASP (40 atoms): 851 s on 32 vCPUs (AMD EPYC).", "PBEsol relaxation under constant forces in VASP (40 atoms): 425 s on 32 vCPUs (AMD EPYC).", "PBEsol levels on a fine mesh in VASP, 2 runs (40 atoms): 435 to 480 s each on 32 vCPUs (AMD EPYC).", "LDA relaxation in VASP (40 atoms): 500 s on 32 vCPUs (AMD EPYC).", "LDA forces on displaced atoms in VASP (40 atoms): 1,169 s on 32 vCPUs (AMD EPYC).", "LDA permittivity and Born charges by perturbation theory in VASP (40 atoms): 999 s on 32 vCPUs (AMD EPYC).", "LDA relaxation under constant forces in VASP (40 atoms): 309 s on 32 vCPUs (AMD EPYC).", "LDA levels on a fine mesh in VASP (40 atoms): 476 s on 32 vCPUs (AMD EPYC).", "HSE06 single point in VASP, 3 runs (20 to 40 atoms): 255 to 690 s each on 32 vCPUs (AMD EPYC).", "dielectric-dependent hybrid single point in VASP (40 atoms): 832 s on 32 vCPUs (AMD EPYC).", "PBEsol relaxation in VASP, 6 runs (20 atoms): 97 to 380 s each on 16 vCPUs (AMD EPYC, Intel Xeon).", "PBEsol forces on displaced atoms in VASP, 4 runs (20 atoms): 868 to 1,289 s each on 16 vCPUs (AMD EPYC, Intel Xeon).", "r²SCAN+rVV10 relaxation in VASP, 3 runs (20 atoms): 293 to 1,237 s each on 16 vCPUs (AMD EPYC).", "PBEsol permittivity and Born charges by perturbation theory in VASP, 2 runs (20 atoms): 805 to 1,308 s each on 16 vCPUs (AMD EPYC).", "r²SCAN+rVV10 forces on displaced atoms in VASP, 5 runs (20 atoms): 537 to 840 s each on 16 vCPUs (AMD EPYC).", "LDA relaxation in VASP, 2 runs (20 atoms): 229 to 856 s each on 16 vCPUs (AMD EPYC).", "LDA forces on displaced atoms in VASP, 3 runs (20 atoms): 135 to 360 s each on 16 vCPUs (AMD EPYC).", "PBEsol levels on a fine mesh in VASP, 2 runs (20 atoms): 130 to 176 s each on 16 vCPUs (AMD EPYC)."]}